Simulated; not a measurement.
{"formula": "Cs2K3OsO6", "space_group": "C2/m", "property": "effective masses", "method": {"name": "r²SCAN without spin–orbit coupling or phonons, as the bare bands' conductivity masses, averaged over each edge's carriers at 300 K", "program": "The DFT code and BoltzTraP2 26.3.1"}, "notes": ["A carrier's mass is the harmonic mean over directions.", "The distance to the next band is the least at one k-point, among the states within 0.1 eV of the edge.", "Spin–orbit coupling on its heavy atoms can change the masses markedly.", "The moments are held in their order, which a real crystal may have lost at 300 K. Another order, even of nearly the same energy, can halve or double a heavy mass.", "The remaining notes are on the crystal's structure and ground state.", "The magnetic orders were compared without spin–orbit coupling, which is strong on Os, and can change which is lowest.", "r²SCAN can choose the wrong magnetic order, or give one to a crystal that really has none."], "caution": "Some of these results are doubtful; see the notes after them.", "structure": {"cell": {"a": 6.791, "b": 12.009, "c": 6.145, "beta": 111.74}, "sites": [["Cs", "4g", 0, 0.1695, 0], ["K", "2c", 0, 0, 0.5], ["K", "4h", 0, 0.3512, 0.5], ["Os", "2b", 0, 0.5, 0], ["O", "4i", 0.3326, 0, 0.1814], ["O", "8j", 0.1787, 0.3868, 0.2005]], "relaxed_in": "r²SCAN", "starting_structure": "a calculated one from the Alexandria database"}, "values": {"electron_mass_mₑ": 5.9, "electron_masses_by_direction_mₑ": {"at 4° from a": 2.8, "at 4° from the normal to the ab plane": 9.4, "along b": 20}, "electron_density_of_states_mass_mₑ": 7.3, "effective_density_of_conduction_states_at_300_K_per_cm3": 5e+20, "distance_to_the_next_conduction_band_of_its_spin_eV": 0.0, "hole_mass_mₑ": 14, "hole_masses_by_direction_mₑ": {"along b": 9.1, "at 6° from the normal to the bc plane": 13, "at 6° from c": 50}, "hole_density_of_states_mass_mₑ": 16, "effective_density_of_valence_states_at_300_K_per_cm3": 1.6e+21, "distance_to_the_next_valence_band_of_its_spin_eV": 1.32}, "ground_state": {"method": "r²SCAN", "program": "dft", "energy_above_hull_meV_per_atom": 29, "magnetic_order": "antiferromagnetic"}, "notes_on_the_results": {"notes": ["The gap of these bands, 0.24 eV, is well under HSE06's, 1.42, but HSE06 can overstate the gaps of such compounds, so either may be the nearer.", "The real crystal may be a metal, without these band edges.", "The magnetic cell is twice as large as the crystal's primitive cell. That folds the bands, so the next band can be the same one, brought from another wavevector.", "The remaining notes are on the crystal's structure and ground state.", "Without a U, the gap in r²SCAN of a compound with moments on an open d shell can be several times too narrow."], "on_the_method": {"known_error": "We have no test on magnets or on bands as narrow as its electrons' and holes', whose masses depend strongly on the functional, and whose real carriers often hop as small polarons."}}, "run_times": {"this_property": ["r²SCAN single point with band energies, 6 runs (24 atoms, 240 k-points, spin-polarised): from 41 s (bands at 2 k-points) to 3.6 min (bands at 320 k-points) on 16 vCPUs (Intel Xeon), summing to 11 min.", "BoltzTraP2, band interpolation and Boltzmann transport (24 atoms, 10 bands, 306 irreducible k-points): 4 s on 4 vCPUs (Intel Xeon).", "Together these used 2.9 vCPU-hours."]}}